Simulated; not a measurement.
{"formula": "AgOs(PO4)2", "space_group": "C2/m", "property": "altermagnetism and spin splitting", "method": {"name": "r²SCAN", "program": "dft", "known_error": "Its classing of a given order agreed with a second analysis for all 137 antiferromagnets in our tests, so it is as sure as the calculated order and structure."}, "notes": ["These values belong to the calculated collinear order, which may well not be the real one, and another order would have others.", "In the calculated order, spins are opposed in half of the Os–Os pairs at 4.82 Å and in all at 5.20 Å. The real crystal's pattern can be another.", "The values leave out spin–orbit coupling.", "The remaining notes are on the crystal's structure and ground state.", "The magnetic orders were compared without spin–orbit coupling, which is strong on Os, and can change which is lowest.", "r²SCAN can choose the wrong magnetic order, or give one to a crystal that really has none."], "caution": "The crystal's structure or ground state is in some doubt; see the notes after the results.", "structure": {"cell": {"a": 8.121, "b": 5.203, "c": 7.632, "beta": 94.47}, "sites": [["Ag", "2a", 0, 0, 0], ["Os", "2c", 0, 0, 0.5], ["P", "4i", 0.3394, 0, 0.2913], ["O", "4i", 0.2285, 0, 0.4482], ["O", "4i", 0.254, 0, 0.1129], ["O", "8j", 0.0454, 0.2602, 0.6818]], "relaxed_in": "r²SCAN", "starting_structure": "a calculated one from the Alexandria database"}, "values": {"is_altermagnet": false, "largest_spin_moment_within_a_sphere_μB": 1.26}, "ground_state": {"method": "r²SCAN", "program": "dft", "energy_above_hull_meV_per_atom": 26, "magnetic_order": "antiferromagnetic"}, "notes_on_the_results": {"notes": ["It isn't an altermagnet, since a translation takes one spin's atoms to the other's, which makes the two spins' bands the same at every k-point. None of the orders that were searched is one.", "The remaining notes are on the crystal's structure and ground state.", "In its magnetic order, a distortion strains the crystal by up to 0.5% and shifts atoms by up to 0.07 Å, which is averaged out in the structure that is given.", "Without a U, the gap in r²SCAN of a compound with moments on an open d shell can be several times too narrow."]}}